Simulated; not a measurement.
{"formula": "ScMn3Rh4", "space_group": "Im-3m", "property": "Bader charges", "method": {"name": "r²SCAN, with Bader's analysis of the density", "program": "our DFT code", "known_error": "In our tests on over 100 crystals, our DFT code's and VASP's mean charges of an element differed by 0.01 e in the median, and by about 0.3 e at most, in perchlorates, where our DFT code's match a calculation with all the electrons."}, "notes": ["A Bader charge is not an oxidation state: in a salt it's usually smaller, and in an alloy it also counts how the atoms share the space.", "Our own script averages the atoms' charges, and gives any maximum of the density on a bond between two like atoms of a non-metal or metalloid to those atoms.", "Electrons between the atoms, as in an electride, count as an atom's unless the density has a maximum there.", "The remaining notes are on the crystal's structure and ground state.", "r²SCAN can give a metal moments that are too large, or that the real one lacks, and can choose the wrong order.", "r²SCAN's large moments on Mn made several metals' volumes over 5% too large in our tests."], "structure": {"cell": {"a": 6.143}, "sites": [["Sc", "2a", 0, 0, 0], ["Mn", "6b", 0, 0.5, 0.5], ["Rh", "8c", 0.25, 0.25, 0.25]], "relaxed_in": "r²SCAN", "starting_structure": "a calculated one from the Alexandria database"}, "values": {"mean_charges_e": {"Sc": 1.57, "Mn": 0.76, "Rh": -0.96}, "mean_basin_volumes_Å3": {"Sc": 9.2, "Mn": 10.9, "Rh": 18.5}}, "ground_state": {"method": "r²SCAN", "program": "our DFT code", "energy_above_hull_meV_per_atom": 0, "magnetic_order": "ferromagnetic"}, "run_times": {"this_property": ["Our DFT code, r²SCAN single point with Bader charges (8 atoms, 10×10×10 k-mesh, spin-polarised): 32 s on 4 vCPUs (AMD EPYC)."]}}